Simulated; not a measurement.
{"formula": "NdCu2Ge2", "space_group": "I4/mmm", "property": "pair of antisites", "of": {"defect": "Cu and Ge on each other's sites", "charge": 0}, "method": {"name": "r²SCAN supercell, relaxed in a fixed cell", "program": "our DFT code", "known_error": "It wasn't checked against measurement; in our tests larger cells changed it by up to 0.52 eV, and may change it by more where the two atoms aren't neighbours or leave their sites."}, "notes": ["Two nearby atoms of unlike elements, from among Cu, Ge and Nd, were exchanged in a supercell of 50 atoms that repeats every 9.3 Å, and all atoms were relaxed in the fixed cell.", "The remaining notes are on the crystal's structure and ground state.", "Nd is calculated as trivalent, with its 4f electrons held in the core, so their moment and levels are left out. Its PAW file is pslibrary's, regenerated with an added f projector that was set by agreement with VASP."], "structure": {"cell": {"a": 4.137, "c": 10.188}, "sites": [["Nd", "2a", 0, 0, 0], ["Cu", "4d", 0, 0.5, 0.25], ["Ge", "4e", 0, 0, 0.3768]], "relaxed_in": "r²SCAN", "starting_structure": "a calculated one from the Materials Project"}, "values": {"energy_to_exchange_two_nearby_atoms_eV": 1.51}, "ground_state": {"method": "r²SCAN", "program": "our DFT code", "energy_above_hull_meV_per_atom": 0, "magnetic_order_without_4f_moments": "none"}, "notes_on_the_results": {"notes": ["The cheapest pair that stays exchanged is Cu–Ge (2.44 Å), whose exchange takes 1.51 eV.", "The mean distance to the atoms that were nearest to each site goes from 2.44 to 2.53 Å with Ge on Cu's site (3 Ge and 1 Cu, which end at 2.33 to 2.62 Å) and from 2.45 to 2.42 Å with Cu on Ge's site (2 Ge and 3 Cu, which end at 2.33 to 2.49 Å).", "A learned potential (PET-OMat) gave DFT its first guesses, and found no other low minimum by pushing the atoms around this pair, leaving aside any in which it goes back. Also relaxed: Cu–Nd (5.28 Å), 4.19 eV higher. Cu–Nd (3.28 Å) doesn't count, since on relaxing one of the two atoms goes back to its own site. A further pair was relaxed only with that potential, which puts Ge–Nd (3.18 Å) higher, though it can misrank them."]}, "run_times": {"this_property": ["The learned potential PET-OMat, relaxations of a supercell with an antisite pair, 2 runs (50 atoms): 42 s (3 defect positions) and 46 s (1 defect position) on 16 vCPUs (AMD EPYC).", "Our DFT code, r²SCAN relaxation in a fixed cell, 6 runs (50 atoms, 18 k-points): from 51 s (4 steps) to 2.5 min (11 steps) on 16 vCPUs (AMD EPYC), summing to 9.2 min.", "Our DFT code, r²SCAN single point, 11 runs: from 43 s (5 atoms, 2,000 k-points) to 7.3 min (50 atoms, 200 k-points) on 16 vCPUs (AMD EPYC), summing to 26 min.", "Our DFT code, r²SCAN single point (5 atoms, 180 k-points): 15 s on 4 vCPUs (AMD EPYC).", "Together these used 9.9 vCPU-hours.", "Its runs, timed or not, include those on the perfect crystal."]}}